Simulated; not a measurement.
{"formula": "Cu6TaVSe8", "space_group": "P-4m2", "property": "dielectric response", "method": {"name": "r²SCAN perturbation theory, at 0 K", "program": "dft", "known_error": "In our tests against measurements, in r²SCAN, electronic permittivities over 5, in transition metals' compounds, were typically 16% too high (12 crystals), and static ones under 20 in those compounds were 13% off (10, mostly measured at room temperature)."}, "notes": ["In our tests on crystals that have gaps under 1.5 eV and no Pb or Bi, the electronic permittivity was up to 40% off.", "Our six compounds of Cu had electronic permittivities 15 to 38% too high.", "The indices and the reflectance, at normal incidence, hold well below the gap and above the vibrations, and the polarisability is by Clausius and Mossotti's relation. A single permittivity is a mean over directions, and the single index and the reflectance follow from the mean electronic permittivity. The principal indices are listed lowest first, and the birefringence is their spread.", "Tensors have x along a and y in the plane of a and b, and a Born tensor is that of the atom at its site's listed position, with a row for each direction of the field. An element's sites are numbered in the structure's order.", "The listed frequencies are harmonic, at Γ and transverse, with each degenerate set given once. Stability away from Γ wasn't calculated.", "The static permittivity is for a cell that keeps its shape, so it leaves out any part from a piezoelectric strain.", "The values leave out spin–orbit coupling.", "The remaining notes are on the crystal's structure and ground state.", "r²SCAN puts Cu's and Ag's filled d levels too high, so such a compound's gap is typically 0.6 to 1.1 eV too narrow, and can close."], "caution": "Some of these results are doubtful; see the notes after them.", "structure": {"cell": {"a": 7.95, "c": 5.623}, "sites": [["Cu", "1a", 0, 0, 0], ["Cu", "1b", 0.5, 0.5, 0], ["Cu", "4i", 0.2479, 0.2479, 0.5], ["Ta", "1c", 0.5, 0.5, 0.5], ["V", "1d", 0, 0, 0.5], ["Se", "4j", 0.2406, 0, 0.2583], ["Se", "4k", 0.2486, 0.5, 0.2498]], "relaxed_in": "r²SCAN", "starting_structure": "a calculated one from the Materials Project"}, "values": {"static_permittivity": 7.48, "electronic_permittivity": 7.15, "ionic_permittivity": 0.33, "refractive_index": 2.67, "principal_refractive_indices": [2.673, 2.673, 2.676], "birefringence": 0.002, "reflectance_below_the_gap": 0.208, "electronic_polarisability_Å3_per_formula_unit": 57.0, "static_permittivity_tensor": [[7.47, 0, 0], [0, 7.47, 0], [0, 0, 7.5]], "electronic_permittivity_tensor": [[7.15, 0, 0], [0, 7.15, 0], [0, 0, 7.16]], "born_charges_e": [{"site": "Cu1", "mean": 0.24, "tensor": [[0.29, 0, 0], [0, 0.29, 0], [0, 0, 0.14]]}, {"site": "Cu2", "mean": 0.29, "tensor": [[0.38, 0, 0], [0, 0.38, 0], [0, 0, 0.1]]}, {"site": "Cu3", "mean": 0.26, "tensor": [[0.23, -0.11, 0.09], [-0.11, 0.23, -0.09], [0.07, -0.07, 0.33]]}, {"site": "Ta", "mean": 1.87, "tensor": [[1.89, 0, 0], [0, 1.89, 0], [0, 0, 1.84]]}, {"site": "V", "mean": 1.03, "tensor": [[1.01, 0, 0], [0, 1.01, 0], [0, 0, 1.05]]}, {"site": "Se1", "mean": -0.46, "tensor": [[-1.04, 0, 0.8], [0, 0.12, 0], [0.86, 0, -0.46]]}, {"site": "Se2", "mean": -0.66, "tensor": [[-1.14, 0, -0.7], [0, -0.18, 0], [-0.66, 0, -0.66]]}], "infrared_active_frequencies_cm-1": [61, 70, 75, 82, 123, 126, 136, 139, 140, 163, 164, 176, 179, 188, 199, 204, 208, 279, 280, 353, 353], "permittivity_that_each_adds": [0.0, 0.0, 0.0, 0.01, 0.01, 0.01, 0.02, 0.01, 0.05, 0.02, 0.0, 0.0, 0.01, 0.01, 0.0, 0.0, 0.0, 0.08, 0.04, 0.02, 0.04], "other_optical_frequencies_cm-1": [40, 75, 109, 140, 172, 175, 176, 192, 200, 204, 235, 250], "highest_polar_longitudinal_frequency_cm-1": 354}, "ground_state": {"method": "r²SCAN", "program": "dft", "energy_above_hull_meV_per_atom": 0, "magnetic_order": "none"}, "notes_on_the_results": {"notes": ["The k-mesh may be coarse for the vibrations. It wasn't refined further, since a small error in their forces would change the static permittivity by under 4%.", "The least direct gap is only 1.27 eV in r²SCAN, whose gaps are usually too narrow, so the electronic permittivity and the figures that grow with it may be too large. In our tests r²SCAN's ε∞ was 7% above measurement in GaAs, but 29% in Cu₂O, whose band edge has d states.", "Of the 0.33 that the ions add to the mean permittivity, 0.08 comes from the vibration at 279 cm⁻¹ (kinetic energy 59% Se and 35% Ta), 0.05 from that at 140 cm⁻¹ (64% Cu and 34% Se) and 0.04 from that at 280 cm⁻¹ (57% Se and 35% Ta). The polar vibrations' mean frequency, weighted by what each adds and taken over inverse squares, is 189 cm⁻¹. That leaves out those under 123 cm⁻¹, which together add only 0.01.", "The lowest optical vibration's kinetic energy is 51% Se and 49% Cu, and the highest one's 75% V and 23% Se."]}, "run_times": {"this_property": ["r²SCAN DFPT Γ-point phonons, permittivity and Born charges with their ground state (16 atoms, 72 k-points, further k-points of its own for the field's response): 2.0 min on 16 vCPUs (AMD EPYC)."]}}